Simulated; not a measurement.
{"formula": "BiSbS3", "space_group": "Pnma", "property": "shifts of the vibrations at Γ with pressure", "method": {"name": "harmonic modes at Γ, from force constants by displacements in r²SCAN+rVV10, in cells with 2% less and more volume, with the shape and atoms relaxed", "program": "The DFT code, with our own scripts for the modes and their slopes", "known_error": "In our tests on 14 insulators without moments, half of 62 measured slopes, all under 10 cm⁻¹ per GPa, were met within 0.4, and nine in ten within 1.1."}, "notes": ["A Grüneisen parameter is −d ln ν/d ln V, and a slope is that times the frequency over the bulk modulus, both at zero pressure and 0 K.", "Under 50 cm⁻¹ neither a Grüneisen parameter nor a slope counts as a value, since a small error in the forces can change them much.", "In our tests, two codes' Grüneisen parameters differed by up to 0.15 for lines above 170 cm⁻¹, and mostly by up to 0.4 for those from 90 to 150, and none under 90 was compared. For a line near 90 cm⁻¹ that pressure softens fast, they were −5.9 and −4.4.", "Polar modes are taken at their transverse frequencies.", "The vibrations are calculated without spin–orbit coupling, which can shift them with such heavy atoms.", "The remaining notes are on the crystal's structure and ground state.", "Without spin–orbit coupling, the gap in r²SCAN+rVV10 of a compound of Pb, Bi or Po can be far wider than the real one, as it is in PbTe and Bi₂Te₃.", "With spin–orbit coupling a gap in r²SCAN+rVV10 is usually too narrow, so it needn't be nearer the real one than the gap without."], "values": {"highest_mode_slope_cm-1_per_GPa": -1.3, "highest_mode_gruneisen_parameter": -0.13, "least_gruneisen_parameter_of_modes_from_50_cm-1": -0.23, "modes": [{"frequency_cm-1": 22, "symmetry": "Au", "allowed_in": "neither Raman nor infrared", "gruneisen_parameter": null, "slope_cm-1_per_GPa": null, "kinetic_energy_and_motion": "Sb 52%, Bi 34%"}, {"frequency_cm-1": 28, "symmetry": "B1g", "allowed_in": "Raman", "gruneisen_parameter": null, "slope_cm-1_per_GPa": null, "kinetic_energy_and_motion": "Sb 97%"}, {"frequency_cm-1": 28, "symmetry": "B3u", "allowed_in": "infrared", "gruneisen_parameter": null, "slope_cm-1_per_GPa": null, "kinetic_energy_and_motion": "Bi 67%, Sb 24%"}, {"frequency_cm-1": 32, "symmetry": "B3g", "allowed_in": "Raman", "gruneisen_parameter": null, "slope_cm-1_per_GPa": null, "kinetic_energy_and_motion": "Sb 97%"}, {"frequency_cm-1": 42, "symmetry": "B2g", "allowed_in": "Raman", "gruneisen_parameter": null, "slope_cm-1_per_GPa": null, "kinetic_energy_and_motion": "Bi 60%, Sb 32%"}, {"frequency_cm-1": 44, "symmetry": "B2u", "allowed_in": "infrared", "gruneisen_parameter": null, "slope_cm-1_per_GPa": null, "kinetic_energy_and_motion": "Sb 67%, Bi 28%"}, {"frequency_cm-1": 45, "symmetry": "Ag", "allowed_in": "Raman", "gruneisen_parameter": null, "slope_cm-1_per_GPa": null, "kinetic_energy_and_motion": "Bi 83%"}, {"frequency_cm-1": 45, "symmetry": "Au", "allowed_in": "neither Raman nor infrared", "gruneisen_parameter": null, "slope_cm-1_per_GPa": null, "kinetic_energy_and_motion": "Bi 53%, Sb 42%"}, {"frequency_cm-1": 50, "symmetry": "B1u", "allowed_in": "infrared", "gruneisen_parameter": null, "slope_cm-1_per_GPa": null, "kinetic_energy_and_motion": "Bi 60%, Sb 27%"}, {"frequency_cm-1": 53, "symmetry": "B1g", "allowed_in": "Raman", "gruneisen_parameter": 1.1, "slope_cm-1_per_GPa": 1.9, "kinetic_energy_and_motion": "Bi 94%"}, {"frequency_cm-1": 53, "symmetry": "B3g", "allowed_in": "Raman", "gruneisen_parameter": 1.2, "slope_cm-1_per_GPa": 2.1, "kinetic_energy_and_motion": "Bi 94%"}, {"frequency_cm-1": 55, "symmetry": "B1u", "allowed_in": "infrared", "gruneisen_parameter": 5.0, "slope_cm-1_per_GPa": 8.8, "kinetic_energy_and_motion": "Sb 52%, Bi 25%, S 24%"}, {"frequency_cm-1": 67, "symmetry": "B3u", "allowed_in": "infrared", "gruneisen_parameter": 2.2, "slope_cm-1_per_GPa": 4.7, "kinetic_energy_and_motion": "Sb 46%, Bi 39%"}, {"frequency_cm-1": 68, "symmetry": "Ag", "allowed_in": "Raman", "gruneisen_parameter": 0.7, "slope_cm-1_per_GPa": 1.5, "kinetic_energy_and_motion": "Sb 46%, Bi 41%"}, {"frequency_cm-1": 72, "symmetry": "B1u", "allowed_in": "infrared", "gruneisen_parameter": 2.3, "slope_cm-1_per_GPa": 5.2, "kinetic_energy_and_motion": "Bi 46%, S 38%, Sb 16%"}, {"frequency_cm-1": 73, "symmetry": "B3u", "allowed_in": "infrared", "gruneisen_parameter": 2.5, "slope_cm-1_per_GPa": 5.8, "kinetic_energy_and_motion": "S 44%, Sb 32%, Bi 24%"}, {"frequency_cm-1": 89, "symmetry": "B2g", "allowed_in": "Raman", "gruneisen_parameter": 2.4, "slope_cm-1_per_GPa": 6.6, "kinetic_energy_and_motion": "Bi 53%, Sb 33%"}, {"frequency_cm-1": 94, "symmetry": "Ag", "allowed_in": "Raman", "gruneisen_parameter": 0.5, "slope_cm-1_per_GPa": 1.3, "kinetic_energy_and_motion": "Sb 54%, Bi 35%"}, {"frequency_cm-1": 101, "symmetry": "B2u", "allowed_in": "infrared", "gruneisen_parameter": 1.6, "slope_cm-1_per_GPa": 5.2, "kinetic_energy_and_motion": "S 80%, Bi 17%; stretches Sb–S"}, {"frequency_cm-1": 103, "symmetry": "B2g", "allowed_in": "Raman", "gruneisen_parameter": 0.5, "slope_cm-1_per_GPa": 1.5, "kinetic_energy_and_motion": "Bi 71%, Sb 22%"}, {"frequency_cm-1": 111, "symmetry": "B2g", "allowed_in": "Raman", "gruneisen_parameter": 0.8, "slope_cm-1_per_GPa": 3.0, "kinetic_energy_and_motion": "Sb 79%, S 19%"}, {"frequency_cm-1": 111, "symmetry": "Au", "allowed_in": "neither Raman nor infrared", "gruneisen_parameter": 2.1, "slope_cm-1_per_GPa": 7.3, "kinetic_energy_and_motion": "S 87%; stretches Sb–S"}, {"frequency_cm-1": 115, "symmetry": "Ag", "allowed_in": "Raman", "gruneisen_parameter": 0.8, "slope_cm-1_per_GPa": 2.7, "kinetic_energy_and_motion": "Sb 53%, Bi 28%, S 18%"}, {"frequency_cm-1": 135, "symmetry": "B1u", "allowed_in": "infrared", "gruneisen_parameter": 1.1, "slope_cm-1_per_GPa": 4.8, "kinetic_energy_and_motion": "S 63%, Sb 35%"}, {"frequency_cm-1": 142, "symmetry": "B3u", "allowed_in": "infrared", "gruneisen_parameter": 1.4, "slope_cm-1_per_GPa": 6.4, "kinetic_energy_and_motion": "S 73%, Sb 25%"}, {"frequency_cm-1": 178, "symmetry": "Ag", "allowed_in": "Raman", "gruneisen_parameter": 1.04, "slope_cm-1_per_GPa": 5.9, "kinetic_energy_and_motion": "S 95%; stretches Sb–S"}, {"frequency_cm-1": 179, "symmetry": "B1g", "allowed_in": "Raman", "gruneisen_parameter": 0.52, "slope_cm-1_per_GPa": 2.9, "kinetic_energy_and_motion": "S 100%; stretches Sb–S"}, {"frequency_cm-1": 179, "symmetry": "B2g", "allowed_in": "Raman", "gruneisen_parameter": 1.23, "slope_cm-1_per_GPa": 7.0, "kinetic_energy_and_motion": "S 96%; stretches Sb–S"}, {"frequency_cm-1": 185, "symmetry": "B3g", "allowed_in": "Raman", "gruneisen_parameter": 0.68, "slope_cm-1_per_GPa": 4.0, "kinetic_energy_and_motion": "S 100%; stretches Sb–S"}, {"frequency_cm-1": 189, "symmetry": "Ag", "allowed_in": "Raman", "gruneisen_parameter": 1.2, "slope_cm-1_per_GPa": 7.2, "kinetic_energy_and_motion": "S 95%"}, {"frequency_cm-1": 195, "symmetry": "B2g", "allowed_in": "Raman", "gruneisen_parameter": 1.56, "slope_cm-1_per_GPa": 9.6, "kinetic_energy_and_motion": "S 95%"}, {"frequency_cm-1": 197, "symmetry": "B3g", "allowed_in": "Raman", "gruneisen_parameter": 0.46, "slope_cm-1_per_GPa": 2.9, "kinetic_energy_and_motion": "S 95%; stretches Sb–S"}, {"frequency_cm-1": 200, "symmetry": "B3u", "allowed_in": "infrared", "gruneisen_parameter": 0.31, "slope_cm-1_per_GPa": 2.0, "kinetic_energy_and_motion": "S 84%; stretches Sb–S"}, {"frequency_cm-1": 202, "symmetry": "B1g", "allowed_in": "Raman", "gruneisen_parameter": 0.57, "slope_cm-1_per_GPa": 3.7, "kinetic_energy_and_motion": "S 95%; stretches Sb–S"}, {"frequency_cm-1": 206, "symmetry": "B1u", "allowed_in": "infrared", "gruneisen_parameter": 0.76, "slope_cm-1_per_GPa": 5.0, "kinetic_energy_and_motion": "S 86%; stretches Sb–S"}, {"frequency_cm-1": 206, "symmetry": "Au", "allowed_in": "neither Raman nor infrared", "gruneisen_parameter": 0.63, "slope_cm-1_per_GPa": 4.1, "kinetic_energy_and_motion": "S 99%; stretches Sb–S"}, {"frequency_cm-1": 207, "symmetry": "B2u", "allowed_in": "infrared", "gruneisen_parameter": 0.64, "slope_cm-1_per_GPa": 4.2, "kinetic_energy_and_motion": "S 99%; stretches Sb–S"}, {"frequency_cm-1": 220, "symmetry": "Au", "allowed_in": "neither Raman nor infrared", "gruneisen_parameter": 0.31, "slope_cm-1_per_GPa": 2.1, "kinetic_energy_and_motion": "S 94%"}, {"frequency_cm-1": 222, "symmetry": "B2u", "allowed_in": "infrared", "gruneisen_parameter": 0.37, "slope_cm-1_per_GPa": 2.6, "kinetic_energy_and_motion": "S 94%"}, {"frequency_cm-1": 226, "symmetry": "B1u", "allowed_in": "infrared", "gruneisen_parameter": -0.08, "slope_cm-1_per_GPa": -0.6, "kinetic_energy_and_motion": "S 91%"}, {"frequency_cm-1": 229, "symmetry": "B3u", "allowed_in": "infrared", "gruneisen_parameter": -0.12, "slope_cm-1_per_GPa": -0.9, "kinetic_energy_and_motion": "S 94%"}, {"frequency_cm-1": 234, "symmetry": "B1g", "allowed_in": "Raman", "gruneisen_parameter": 0.4, "slope_cm-1_per_GPa": 3.0, "kinetic_energy_and_motion": "S 97%"}, {"frequency_cm-1": 236, "symmetry": "B3g", "allowed_in": "Raman", "gruneisen_parameter": 0.47, "slope_cm-1_per_GPa": 3.5, "kinetic_energy_and_motion": "S 96%"}, {"frequency_cm-1": 243, "symmetry": "Ag", "allowed_in": "Raman", "gruneisen_parameter": 0.03, "slope_cm-1_per_GPa": 0.2, "kinetic_energy_and_motion": "S 94%"}, {"frequency_cm-1": 252, "symmetry": "B2g", "allowed_in": "Raman", "gruneisen_parameter": 0.2, "slope_cm-1_per_GPa": 1.6, "kinetic_energy_and_motion": "S 90%; stretches Sb–S"}, {"frequency_cm-1": 252, "symmetry": "B1u", "allowed_in": "infrared", "gruneisen_parameter": 0.46, "slope_cm-1_per_GPa": 3.6, "kinetic_energy_and_motion": "S 87%; stretches Sb–S"}, {"frequency_cm-1": 253, "symmetry": "B3u", "allowed_in": "infrared", "gruneisen_parameter": 0.42, "slope_cm-1_per_GPa": 3.4, "kinetic_energy_and_motion": "S 90%; stretches Sb–S"}, {"frequency_cm-1": 261, "symmetry": "Ag", "allowed_in": "Raman", "gruneisen_parameter": 0.09, "slope_cm-1_per_GPa": 0.8, "kinetic_energy_and_motion": "S 88%"}, {"frequency_cm-1": 267, "symmetry": "B2g", "allowed_in": "Raman", "gruneisen_parameter": 0.25, "slope_cm-1_per_GPa": 2.1, "kinetic_energy_and_motion": "S 94%"}, {"frequency_cm-1": 274, "symmetry": "Ag", "allowed_in": "Raman", "gruneisen_parameter": 0.31, "slope_cm-1_per_GPa": 2.7, "kinetic_energy_and_motion": "S 94%; stretches Sb–S"}, {"frequency_cm-1": 289, "symmetry": "B2g", "allowed_in": "Raman", "gruneisen_parameter": 0.34, "slope_cm-1_per_GPa": 3.1, "kinetic_energy_and_motion": "S 91%"}, {"frequency_cm-1": 291, "symmetry": "B1u", "allowed_in": "infrared", "gruneisen_parameter": 0.16, "slope_cm-1_per_GPa": 1.5, "kinetic_energy_and_motion": "S 93%"}, {"frequency_cm-1": 292, "symmetry": "B3u", "allowed_in": "infrared", "gruneisen_parameter": 0.21, "slope_cm-1_per_GPa": 1.9, "kinetic_energy_and_motion": "S 89%"}, {"frequency_cm-1": 308, "symmetry": "Ag", "allowed_in": "Raman", "gruneisen_parameter": -0.15, "slope_cm-1_per_GPa": -1.5, "kinetic_energy_and_motion": "S 87%; stretches Sb–S"}, {"frequency_cm-1": 311, "symmetry": "B2g", "allowed_in": "Raman", "gruneisen_parameter": -0.17, "slope_cm-1_per_GPa": -1.6, "kinetic_energy_and_motion": "S 85%; stretches Sb–S"}, {"frequency_cm-1": 322, "symmetry": "B3u", "allowed_in": "infrared", "gruneisen_parameter": -0.23, "slope_cm-1_per_GPa": -2.3, "kinetic_energy_and_motion": "S 81%, Sb 19%; stretches Sb–S"}, {"frequency_cm-1": 327, "symmetry": "B1u", "allowed_in": "infrared", "gruneisen_parameter": -0.13, "slope_cm-1_per_GPa": -1.3, "kinetic_energy_and_motion": "S 82%; stretches Sb–S"}], "bulk_modulus_GPa": 32, "percent_change_of_axes_for_1_percent_of_volume": {"a": 0.62, "b": 0.12, "c": 0.25}}, "structure": {"cell": {"a": 11.317, "b": 3.932, "c": 11.14}, "sites": [["Bi", "4c", 0.0083, 0.25, 0.1695], ["Sb", "4c", 0.3481, 0.25, 0.9595], ["S", "4c", 0.0501, 0.25, 0.624], ["S", "4c", 0.2069, 0.25, 0.3097], ["S", "4c", 0.3775, 0.25, 0.56]], "relaxed_in": "r²SCAN+rVV10", "starting_structure": "a calculated one from the Materials Project"}, "ground_state": {"method": "r²SCAN+rVV10", "program": "dft", "energy_above_hull_meV_per_atom": 2, "magnetic_order": "none"}, "notes_on_the_results": {"notes": ["A separate calculation of its harmonic spectrum, by frozen waves, found no imaginary mode at its own wavevectors."]}, "run_times": {"this_property": ["r²SCAN+rVV10 relaxation in a fixed cell, 8 runs (20 atoms, 90 k-points): from 13 s (1 step) to 51 s (8 steps) on 16 vCPUs (AMD EPYC), summing to 3.8 min.", "r²SCAN+rVV10 finite-difference Γ-point phonons with their ground state, 4 runs (20 atoms): from 1.8 min (48 k-points) to 9.5 min (216 k-points) on 16 vCPUs, summing to 26 min.", "Together these used 8.0 vCPU-hours."]}}